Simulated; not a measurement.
{"formula": "Y2Si2O7", "space_group": "P2_1/m", "property": "Seebeck coefficient against doping and temperature", "of": {"carriers": "holes"}, "method": {"name": "Boltzmann equation at a constant relaxation time, on HSE06's bands with spin–orbit coupling, as our own script fitted them to its levels and r²SCAN's", "program": "The DFT code and BoltzTraP2 26.3.1", "known_error": "In our only tests with gaps over 1 eV in r²SCAN, on three oxides and TiCoSb, whose gaps reach 2.2 eV, it fell short of all 14 measured coefficients, typically by a third. Our checks add no k-points between the lines that a note describes, so a value can occasionally be off by several times what they show, above all where many bands cross near an edge, as in a supercell."}, "notes": ["Each mass is that of one parabolic band with as many holes and the same conductivity or Seebeck coefficient.", "The values without an axis are for grains of all orientations side by side. In so low a symmetry the axes are the conductivity's principal ones, which are found anew at each doping and temperature.", "While one sign of carrier conducts, the coefficient depends on how the relaxation time changes with energy, and not on its length. The second set of values has scattering in proportion to the density of states, which in doped crystals missed measurements by more, nearly always falling short, and sometimes had the wrong sign.", "Doping only moves the Fermi level in the static crystal's bands, which is crude at 10²¹ per cm³. Phonon drag and polarons are left out, and whether the crystal can be so doped or so heated isn't calculated.", "The remaining notes are on the crystal's structure and ground state.", "The gap in r²SCAN is typically 20 to 30% too narrow, by our tests."], "caution": "Some of these results are doubtful; see the notes after them.", "values": {"net_doping_per_cm3": [1e+18, 1e+19, 1e+20, 1e+21], "seebeck_coefficient_microvolt_per_K": {"300 K": [636, 438, 250, 109], "600 K": [755, 557, 360, 178], "900 K": [811, 613, 415, 223]}, "seebeck_coefficient_with_scattering_by_density_of_states_microvolt_per_K": {"300 K": [553, 355, 164, 16], "600 K": [664, 466, 270, 90], "900 K": [732, 534, 336, 147]}, "seebeck_coefficient_by_axis_microvolt_per_K": {"best conducting": {"300 K": [654, 457, 270, 133], "600 K": [771, 572, 376, 188], "900 K": [814, 615, 417, 221]}, "second": {"300 K": [610, 412, 221, 64], "600 K": [721, 523, 329, 180], "900 K": [824, 625, 429, 242]}, "third": {"300 K": [635, 438, 250, 99], "600 K": [755, 556, 358, 146], "900 K": [789, 590, 392, 202]}}, "conductivity_over_relaxation_time_1e18_per_ohm_m_s": {"300 K": [0.0088, 0.088, 0.84, 6.0], "600 K": [0.0051, 0.051, 0.5, 4.1], "900 K": [0.0034, 0.034, 0.34, 3.1]}, "conductivity_over_relaxation_time_by_axis_1e18_per_ohm_m_s": {"best conducting": {"300 K": [0.012, 0.12, 1.2, 9.7], "600 K": [0.0082, 0.082, 0.81, 7.2], "900 K": [0.0058, 0.058, 0.57, 5.2]}, "second": {"300 K": [0.0088, 0.088, 0.81, 4.4], "600 K": [0.0038, 0.038, 0.37, 2.8], "900 K": [0.0025, 0.025, 0.25, 2.2]}, "third": {"300 K": [0.0056, 0.056, 0.53, 3.8], "600 K": [0.0032, 0.032, 0.31, 2.5], "900 K": [0.002, 0.02, 0.2, 1.7]}}, "fermi_level_below_the_valence_band_top_eV": {"300 K": [-0.12, -0.06, 0.0, 0.09], "600 K": [-0.33, -0.21, -0.09, 0.04], "900 K": [-0.57, -0.39, -0.21, -0.02]}, "conductivity_mass_in_electron_masses": {"300 K": [3.2, 3.2, 3.4, 4.7], "600 K": [5.5, 5.6, 5.7, 6.8], "900 K": [8.2, 8.2, 8.3, 9.2]}, "seebeck_mass_in_electron_masses": {"300 K": [3.0, 3.0, 3.2, 4.0], "600 K": [3.8, 3.8, 3.8, 4.0], "900 K": [3.9, 3.9, 3.9, 3.9]}, "highest_power_factor_over_relaxation_time_1e10_W_per_m_K2_s": {"300 K": 7.3, "600 K": 13, "900 K": 15}, "doping_at_that_power_factor_per_cm3": {"300 K": 6e+20, "600 K": 1e+21, "900 K": 1e+21}, "seebeck_coefficient_at_that_power_factor_microvolt_per_K": {"300 K": 132, "600 K": 178, "900 K": 223}, "gap_of_these_bands_eV": 6.39}, "structure": {"cell": {"a": 5.061, "b": 8.052, "c": 7.369, "beta": 106.94}, "sites": [["Y", "2a", 0, 0, 0], ["Y", "2d", 0.5, 0, 0.5], ["Si", "2e", 0.0246, 0.25, 0.6057], ["Si", "2e", 0.6011, 0.25, 0.1829], ["O", "2e", 0.3154, 0.25, 0.5568], ["O", "2e", 0.758, 0.25, 0.414], ["O", "2e", 0.819, 0.25, 0.0611], ["O", "4f", 0.0361, 0.58, 0.2982], ["O", "4f", 0.4223, 0.0822, 0.1703]], "relaxed_in": "r²SCAN", "starting_structure": "a calculated one from the Materials Project"}, "ground_state": {"method": "r²SCAN", "program": "dft", "energy_above_hull_meV_per_atom": 33, "magnetic_order": "none"}, "notes_on_the_results": {"notes": ["The bands are r²SCAN's, corrected by a fit to HSE06's own levels at 37 k-points. Near the edges the fit misses a point that is left out of it by about 2 meV, on average.", "The bands have a gap of 6.39 eV, against a gap of 5.27 eV in r²SCAN with spin–orbit coupling.", "Within 0.3 eV of their top, the valence bands have maxima at Γ (one valley), at the zone-boundary point k = (0.5, 0, −0.5) (one valley, 0.07 eV lower), at a point near k = (0.36, 0, −0.22) (2 valleys, 0.15 eV lower) and at the zone-boundary point k = (0, 0.5, 0.5) (one valley, shared by 2 bands, 0.29 eV lower). Here k is in the reciprocal axes of the conventional cell. Valleys with a barrier of under 15 meV between them count as one. Where two bands cross, the interpolation can make the crossing look like a valley.", "The sums count the calculated bands' states within 1.2 eV of the band edges, with BoltzTraP2's limit on the Fermi function's argument (fd._FD_XMAX) set to 60. For the second set, our script finds the mean squared velocity at each energy in bins of 0.005 meV, on up to eight randomly shifted k-meshes.", "BoltzTraP2 interpolated the bands from 373 k-points that symmetry leaves distinct, and misses further points near the edges by about 1 meV. The crystal's lattice planes lie up to 8.1 Å apart, so each k-point near a band edge was put on a line of 16 across the zone, at right angles to those planes. As a check, the sums were repeated with lines of half as many, and with a Fourier series that is smoother from one line to the next, each time with other random shifts. That changes the given tables of Seebeck coefficients and conductivities by 3% or less, with a coefficient's size taken as at least 86 μV/K and at most 500.", "The highest power factor is sought among the dopings of 10¹⁷ to 10²¹ per cm³ that give the coefficient the carriers' own sign, and leave the Fermi level within 0.5 eV of the gap. At 600 and 900 K it is still rising at one of those limits.", "The remaining notes are on the crystal's structure and ground state.", "The crystal lies 33 meV per atom above another structure of this formula, a measured one (COD 2013549) in space group C2/m."]}, "run_times": {"this_property": ["r²SCAN+SOC single point with band energies, 7 runs (22 atoms, 36 k-points): from 15 s (bands at 7 k-points) to 2.0 min (bands at 84 k-points) on 16 vCPUs, summing to 5.7 min.", "Gaussian-process model of a hybrid's correction to the bands, 3 runs: 2 s each on 4 vCPUs (AMD EPYC), summing to 6 s.", "HSE06+SOC single point with band energies, 2 runs (22 atoms, 12 k-points, light settings): 3.1 min (bands at 12 k-points) and 3.4 min (bands at 18 k-points) on 16 vCPUs (AMD EPYC).", "BoltzTraP2, band interpolation and Boltzmann transport, 3 runs (22 atoms, 15 bands): from 24 s (373 irreducible k-points) to 29 s (236 irreducible k-points) on 4 vCPUs (AMD EPYC), summing to 79 s.", "BoltzTraP2, band interpolation and search for valleys (22 atoms, 15 bands, 126 irreducible k-points): 4 s on 4 vCPUs (AMD EPYC).", "Together these used 3.3 vCPU-hours."]}}